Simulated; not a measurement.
{"reaction": "[In(C₂H₃O₂)(H₂O)₅]²⁺ + C₂H₃O₂⁻ ⇌ [In(C₂H₃O₂)₂(H₂O)₄]⁺ + H₂O", "what": "Binding of C₂H₃O₂⁻, to give In(III) with 2 × acetate, at a net charge of +1", "ligand": {"name": "acetate", "as_a_neutral_molecule": "C₂H₄O₂", "SMILES_without_its_movable_protons,_and_with_its_donors_numbered": "[O-:1]C(C)=[O:2]"}, "about": "An equilibrium in water at 25 °C and infinite dilution, of the sort that decides what wet etches, cleans and polishes dissolve and keep in solution. A complex here has one central atom, and is given in its lowest form found, with whatever number of bound waters that has. Ions and ligands are crossed to fill series, so many of these species would really precipitate, polymerise or react further, or form too slowly to be seen, and none of that is considered.", "series": ["Binding of C₂H₃O₂⁻, to give M(III) with 2 × acetate, at a net charge of +1", "Binding of L, with a charge of −1, to give In(III) with 2 × L, at a net charge of +1", "Binding of C₂H₃O₂⁻, to give In(III) with n × acetate, at a net charge of +3 − n"], "method": {"solvent": "There are two models of the water, both inside a continuum. The fuller one gives each solute 12 explicit outer waters, beyond any that are bound to its centre. The other has no outer waters. The continuum has no hydrogen bonds, and hydrates small or highly charged ions too weakly, so without outer waters a reaction that neutralises charge is often too favourable by many powers of ten.", "structures": "The learned potential OrbMol-v2, with a cheap continuum and corrections from DFT, searched the number of bound waters, the donors, the protons' places, the shape and the conformation. The lowest forms were then relaxed in B3LYP-D4 by PySCF, in C-PCM water with SMD's radii, with def2-SVP on H to F, def2-TZVP on heavier atoms (less the main groups' f functions), and diffuse functions on N, chalcogens and halogens. They were ranked by their free energy in ωB97M-V, the main method, less 8 kJ/mol for each bound water, which is our estimate of its gain from outer waters. The lowest was given outer waters, as were any close second and any likely form with one or two more bound waters, which may last only among outer ones. The lowest of those was then taken, by that method and the potential's vibrations, or by DFT's own where those were in doubt. It's used in every method. The model with no outer waters uses the form from which that cluster was begun, which needn't be its own lowest. Except under its clusters, a species is described below as it is with no outer waters.", "outer_waters": "The learned potential searched about 250 arrangements of the outer waters on that form, and B3LYP-D4 relaxed the whole of the likeliest cluster in which the solute keeps its protons and ligands. Its vibrations are from one-sided differences of DFT's forces, less the potential's estimate of their anharmonic error. A solute X has the chemical potential of X(H₂O)₁₂, less that of (H₂O)₁₂ at a twelfth of the liquid's concentration. One minimum so stands for the liquid's many arrangements. Bound waters may come off as it relaxes, which leaves more than 12 outer ones, and those further ones are subtracted at water's own chemical potential. The solute's conformation isn't searched again among the waters, so it may keep an inner hydrogen bond that they would really open. A free ligand, or an ion with only water's ligands, usually has the mean of two or three independent searches. Any CCSD(T) value with outer waters is ωB97M-V's, plus what CCSD(T) changes in the reaction without them, in which each proton is for this counted as H₃O⁺ less H₂O. There is none if a species has another form among the waters.", "free_energies": "All methods share the terms for nuclear motion: a rigid rotor with B3LYP-D4's unscaled harmonic vibrations, from differences of its forces, with Grimme's free-rotor entropy for modes under about 100 cm⁻¹. Small imaginary wavenumbers, which waters' nearly free turns often give, count as real. The terms include the spin's multiplicity and the symmetry number, which for a complex and its clusters is that of its donors on the nearest ideal polyhedron, halved if it's chiral and its ligand isn't. A linear complex has the whole molecule's, if that is larger. Other forms, conformers and orbital degeneracy aren't counted. Solutes are at 1 mol/L, and water is the pure liquid.", "energies": "Final energies are single points by PySCF, in the def2-TZVPD basis with density fitting, in SMD's continuum of water at 25 °C, with SMD18's radii for Br and I and at least 2 Å for each metal. Elements past Kr have def2's scalar-relativistic core potentials, and there is no other relativity, no spin–orbit coupling and no counterpoise correction. The second continuum is C-PCM, with 1.2 times the van der Waals radii (1.32 Å for H, and at least 2.4 Å for metals) and no surface tensions. The values in a vacuum are on the same structures. There most ions with two or more negative charges don't bind their last electrons, which only the basis holds in. CCSD(T) is a composite estimate of its basis limit in a vacuum, with ωB97M-V's solvation energy added: Hartree–Fock in quadruple zeta, MP2's correlation extrapolated from triple and quadruple zeta (both by PySCF), and Psi4's DLPNO-CCSD(T) less its local MP2 in triple zeta, with its normal cut-offs, but for a tight one on pairs and looser ones on triples. The bases are jun-cc-pV(n+d)Z for H, B to F and Al to Cl, cc-pwCVnZ for the d block, and aug-cc-pwCVnZ less its highest diffuse shell for the heavier p block, with core potentials from Cu on. The d block's outer cores and the heavier p block's d shells are correlated, and other cores are frozen. On 14 small reactions of ours, the local approximation was 0.014 eV (0.6% of their mean size) from canonical CCSD(T) on average, and at most 0.04 eV (3%), and bound every complex a little too weakly.", "water": "With outer waters, a water molecule's chemical potential is the step from (H₂O)₁₂ to (H₂O)₁₃, by the means of about 16 searches of each. Without them, it's that of one molecule in the continuum, at 55.34 mol/L.", "properties": "Charges, spins and Wiberg's bond orders are of ωB97M-V's orbitals in SMD, in intrinsic atomic orbitals that are built on the free atoms' Hartree–Fock orbitals. The frontier levels are that calculation's too, where the lowest empty one is often a diffuse state, and the dipole is about the centre of mass.", "tests": "Of 464 species that were searched again with twice the starts, 13 came out over 14 kJ/mol lower with outer waters, which is 2.5 powers of ten in a constant, and 13 as much higher. The largest fall was 25 kJ/mol. Of 925 searches of outer waters on ions that had several, 1 ended over 25 kJ/mol above their middle one, or the lower of two. Such a stray is left out, but wouldn't be noticed in a complex with a ligand, which nearly always has only one. In 189 reactions with no outer waters, ωB97M-V/def2-QZVPPD was 2.9 kJ/mol from the main method on average (4.2% of their free energies' mean size). In 189 reactions with no outer waters, ωB97M-V by Psi4 was 0.9 kJ/mol from the main method on average (1.3% of their free energies' mean size).", "runs": "The runs below include those on rival forms, whose warnings needn't apply to the forms that are used."}, "results": [{"model": "with 12 outer waters", "equation": "[In(C₂H₃O₂)(H₂O)₅]²⁺ + C₂H₃O₂⁻ ⇌ [In(C₂H₃O₂)₂(H₂O)₄]⁺ + H₂O", "known_error": "Against 553 binding constants that were measured, or follow from measured constants, ωB97M-V's values with 12 outer waters were 2.5 powers of ten off on average (50% of their mean size), with a mean error of +1.8. The other methods' average misses were: PBE0-D3(BJ) 3.3, r²SCAN-D4 2.9, CCSD(T) 2.5 (on 131). Between like-charged cases that differ only in the ion or the ligand, the 2741 changes were off by 67% of their measured mean size, and 92% of the 1754 of a power of ten or more had the right sign. Within one oxidation state, the 2708 changes were off by 67% of their measured mean size, and 92% of the 1736 of a power of ten or more had the right sign. The check of ωB97M-V, whose marks were 2 powers of ten, 50% and 85%, was missed. For the 270 with a ligand that we class, like this one, as binding by one donor, the mean error was +0.3, with a standard deviation of 1.9. For the 137 with this case's charges, the mean error was +1.3, with a standard deviation of 2.0. For the 17 with this ion, the mean error was +0.4, with a standard deviation of 2.4. For the 17 with this ligand, the mean error was +0.6, with a standard deviation of 1.3.", "scatter": "Independent searches of one solute's outer waters scatter by about 6 kJ/mol, which here is a standard deviation of about 1.5 in the value.", "log₁₀ K of binding": {"ωB97M-V": 3.0, "PBE0-D3(BJ)": 4.9, "r²SCAN-D4": 2.7}, "agreement": "The 3 methods agree in sign, and span 2.2, or 73% of ωB97M-V's value. They share the structures and the model of the water, whose errors aren't in that spread."}, {"model": "with no outer waters", "equation": "[In(C₂H₃O₂)(H₂O)₅]²⁺ + C₂H₃O₂⁻ ⇌ [In(C₂H₃O₂)₂(H₂O)₄]⁺ + H₂O", "known_error": "Against 553 binding constants that were measured, or follow from measured constants, ωB97M-V's values with no outer waters were 9.3 powers of ten off on average (185% of their mean size), with a mean error of +9.3. The other methods' average misses were: PBE0-D3(BJ) 10.0, r²SCAN-D4 10.1, LC-ωPBE-D3(BJ) 10.4, CCSD(T) 9.1 (on 188). Between like-charged cases that differ only in the ion or the ligand, the 2741 changes were off by 121% of their measured mean size, and 93% of the 1754 of a power of ten or more had the right sign. Within one oxidation state, the 2708 changes were off by 120% of their measured mean size, and 93% of the 1736 of a power of ten or more had the right sign. The check of ωB97M-V, whose marks were 2 powers of ten, 50% and 85%, was missed. For the 270 with a ligand that we class, like this one, as binding by one donor, the mean error was +6.9, with a standard deviation of 5.1. For the 137 with this case's charges, the mean error was +7.7, with a standard deviation of 4.2. For the 17 with this ion, the mean error was +11.2, with a standard deviation of 5.1. For the 17 with this ligand, the mean error was +5.8, with a standard deviation of 2.4.", "log₁₀ K of binding": {"ωB97M-V": 10.1, "PBE0-D3(BJ)": 10.5, "r²SCAN-D4": 11.0, "LC-ωPBE-D3(BJ)": 9.9, "CCSD(T)": 10.6}, "agreement": "The 5 methods agree in sign, and span 1.1, or 11% of ωB97M-V's value. They share the structures and the model of the water, whose errors aren't in that spread.", "in_another_continuum": {"ωB97M-V in C-PCM": 17.9}}], "free_energy's_parts_kJ_per_mol": {"ωB97M-V energy in a vacuum": -956.1, "ωB97M-V SMD solvation": 874.2, "B3LYP-D4 nuclear motion, with spin and symmetry": 24.4, "total with no outer waters": -57.4, "ωB97M-V change to the model with outer waters": 40.5, "total with 12 outer waters": -17.0}, "species": [{"species": "[In(C₂H₃O₂)(H₂O)₅]²⁺", "spin": "singlet", "coordination_number": 6, "shape": "octahedral", "opposite_each_other": ["H₂O and H₂O", "H₂O and H₂O", "H₂O and carboxyl O of C₂H₃O₂"], "bonds_to_the_centre": [{"donor": "carboxyl O of C₂H₃O₂", "B3LYP-D4_lengths_Å": [2.124], "ωB97M-V_bond_orders": [0.43]}, {"donor": "H₂O", "B3LYP-D4_lengths_Å": [2.194, 2.21, 2.212, 2.22, 2.226], "ωB97M-V_bond_orders": [0.33, 0.31, 0.31, 0.31, 0.3]}], "ωB97M-V_charges_e": {"In": 1.71, "C₂H₃O₂": -0.57, "H₂O, on average": 0.17}, "most_positive_proton": {"on": "O", "ωB97M-V_charge_e": 0.448, "B3LYP-D4_bond_length_Å": 0.974}, "ωB97M-V_levels_eV": {"highest filled": -10.729, "lowest empty": -0.05}, "ωB97M-V_dipole_D": 13.47, "ωB97M-V_SMD_solvation_energy_kJ_per_mol": -968.3, "CCSD_T1_diagnostic": 0.0134, "B3LYP-D4_zero_point_energy_kJ_per_mol": 457.9, "symmetry_number": 4, "searched": {"relaxations by the learned potential": 528, "constitutions ranked by DFT": 45, "forms that DFT began to relax": 15}, "other_forms": [{"form": "[In(C₂H₃O₂)(H₂O)₅]²⁺", "spin": "singlet", "shape": "pentagonal bipyramidal", "donors": {"carboxyl O of C₂H₃O₂": 2, "H₂O": 5}, "free_energy_above_it_with_no_outer_waters_kJ_per_mol": {"ωB97M-V": -1.1, "PBE0-D3(BJ)": 7.6, "r²SCAN-D4": 0.1, "LC-ωPBE-D3(BJ)": 5.4}}, {"form": "[In(C₂H₃O₂)(H₂O)₄]²⁺", "spin": "singlet", "shape": "octahedral", "donors": {"carboxyl O of C₂H₃O₂": 2, "H₂O": 4}, "free_energy_above_it_with_no_outer_waters_kJ_per_mol": {"ωB97M-V": 9.0, "PBE0-D3(BJ)": 11.8, "r²SCAN-D4": 12.8, "LC-ωPBE-D3(BJ)": 9.0}}], "forms_compared_with_outer_waters": {"about": "Each is from its own search, and as DFT left it. Their free energies are by ωB97M-V and the learned potential's vibrations, and are unsure by about 10 kJ/mol. ", "forms": [{"form": "[In(C₂H₃O₂)(H₂O)₅]²⁺", "spin": "singlet", "shape": "capped trigonal prismatic", "donors": {"carboxyl O of C₂H₃O₂": 2, "H₂O": 5}, "free_energy_kJ_per_mol": 0}, {"form": "[In(C₂H₃O₂)(H₂O)₅]²⁺", "spin": "singlet", "shape": "octahedral", "donors": {"carboxyl O of C₂H₃O₂": 1, "H₂O": 5}, "free_energy_kJ_per_mol": 4}]}, "its_clusters_with_outer_waters": [{"its_form_in_this_cluster": {"form": "[In(C₂H₃O₂)(H₂O)₅]²⁺", "spin": "singlet", "shape": "capped trigonal prismatic", "donors": {"carboxyl O of C₂H₃O₂": 2, "H₂O": 5}}, "hydrogen_bonds_given_to_the_outer_waters": 10, "hydrogen_bonds_taken_from_them": 2, "ωB97M-V_charge_on_them_e": 0.73, "B3LYP-D4_bonds_to_the_centre_Å": {"carboxyl O of C₂H₃O₂": [2.311, 2.343], "H₂O": [2.206, 2.218, 2.224, 2.248, 2.272]}, "ωB97M-V_chemical_potential_less_that_with_no_outer_waters_kJ_per_mol": -50.6}]}, {"species": "C₂H₃O₂⁻", "spin": "singlet", "ωB97M-V_most_negative_donor's_charge_e": -0.8, "ωB97M-V_levels_eV": {"highest filled": -9.431, "lowest empty": 1.207}, "ωB97M-V_dipole_D": 5.56, "ωB97M-V_SMD_solvation_energy_kJ_per_mol": -301.2, "CCSD_T1_diagnostic": 0.0168, "B3LYP-D4_zero_point_energy_kJ_per_mol": 126.5, "symmetry_number": 1, "searched": {"relaxations by the learned potential": 132, "constitutions ranked by DFT": 1, "forms that DFT began to relax": 1}, "its_clusters_with_outer_waters": [{"hydrogen_bonds_given_to_the_outer_waters": 0, "hydrogen_bonds_taken_from_them": 5, "ωB97M-V_charge_on_them_e": -0.38, "ωB97M-V_chemical_potential_less_that_with_no_outer_waters_kJ_per_mol": -10.3}, {"hydrogen_bonds_given_to_the_outer_waters": 0, "hydrogen_bonds_taken_from_them": 6, "ωB97M-V_charge_on_them_e": -0.39, "ωB97M-V_chemical_potential_less_that_with_no_outer_waters_kJ_per_mol": -15.6}, {"hydrogen_bonds_given_to_the_outer_waters": 0, "hydrogen_bonds_taken_from_them": 5, "ωB97M-V_charge_on_them_e": -0.39, "ωB97M-V_chemical_potential_less_that_with_no_outer_waters_kJ_per_mol": -14.6}]}, {"species": "[In(C₂H₃O₂)₂(H₂O)₄]⁺", "spin": "singlet", "coordination_number": 6, "shape": "octahedral", "opposite_each_other": ["H₂O and H₂O", "H₂O and carboxyl O of C₂H₃O₂", "H₂O and carboxyl O of C₂H₃O₂"], "bonds_to_the_centre": [{"donor": "carboxyl O of C₂H₃O₂", "B3LYP-D4_lengths_Å": [2.133, 2.147], "ωB97M-V_bond_orders": [0.42, 0.41]}, {"donor": "H₂O", "B3LYP-D4_lengths_Å": [2.201, 2.219, 2.246, 2.249], "ωB97M-V_bond_orders": [0.33, 0.32, 0.28, 0.28]}], "ωB97M-V_charges_e": {"In": 1.64, "C₂H₃O₂, on average": -0.58, "H₂O, on average": 0.13}, "most_positive_proton": {"on": "O", "ωB97M-V_charge_e": 0.442, "B3LYP-D4_bond_length_Å": 0.973}, "ωB97M-V_levels_eV": {"highest filled": -10.609, "lowest empty": 0.174}, "ωB97M-V_dipole_D": 9.54, "ωB97M-V_SMD_solvation_energy_kJ_per_mol": -364.4, "CCSD_T1_diagnostic": 0.0145, "B3LYP-D4_zero_point_energy_kJ_per_mol": 527.2, "symmetry_number": 2, "searched": {"relaxations by the learned potential": 660, "constitutions ranked by DFT": 66, "forms that DFT began to relax": 11}, "other_forms": [{"form": "[In(C₂H₃O₂)₂(H₂O)₃]⁺", "spin": "singlet", "shape": "pentagonal bipyramidal", "donors": {"carboxyl O of C₂H₃O₂": 4, "H₂O": 3}, "free_energy_above_it_with_no_outer_waters_kJ_per_mol": {"ωB97M-V": -16.8, "PBE0-D3(BJ)": -5.8, "r²SCAN-D4": -11.6, "LC-ωPBE-D3(BJ)": -12.0}}, {"form": "[In(C₂H₃O₂)₂(H₂O)₅]⁺", "spin": "singlet", "shape": "pentagonal bipyramidal", "donors": {"carboxyl O of C₂H₃O₂": 2, "H₂O": 5}, "free_energy_above_it_with_no_outer_waters_kJ_per_mol": {"ωB97M-V": 19.3, "PBE0-D3(BJ)": 26.6, "r²SCAN-D4": 18.4, "LC-ωPBE-D3(BJ)": 28.6}}], "B3LYP-D4_harmonic_wavenumbers_cm⁻¹": "30 34 41 56 64 69 77 87 95 107 114 125 137 139 146 147 157 212 224 274 281 313 333 360 377 453 456 486 496 534 538 617 617 644 652 671 672 684 709 940 943 1024 1025 1047 1049 1070 1078 1336 1340 1404 1406 1415 1423 1425 1426 1549 1560 1579 1581 1610 1620 2835 2949 3048 3048 3130 3130 3169 3169 3727 3728 3766 3772 3800 3801", "B3LYP-D4_atoms_Å": "In 0.000 0.000 0.000; O -0.796 1.958 -0.283; C -0.565 2.762 -1.268; C -1.285 4.085 -1.201; O 0.199 2.496 -2.221; H -0.963 4.623 -0.296; H -1.079 4.695 -2.089; H -2.367 3.908 -1.108; O -1.633 -0.975 -0.997; C -1.879 -2.239 -1.062; C -3.125 -2.619 -1.821; O -1.158 -3.119 -0.539; H -3.262 -3.707 -1.843; H -3.996 -2.143 -1.345; H -3.059 -2.227 -2.848; O 1.191 0.130 -1.867; O 0.819 -1.949 0.613; O -1.091 -0.017 1.963; O 1.694 0.907 1.169; H 2.153 0.117 -1.725; H 0.945 1.067 -2.160; H 0.136 -2.575 0.191; H 1.684 -2.157 0.220; H -1.840 0.604 1.998; H -1.455 -0.885 2.210; H 2.447 0.309 1.314; H 2.068 1.711 0.767", "forms_compared_with_outer_waters": {"about": "Each is from its own search, and as DFT left it. Their free energies are by ωB97M-V and the learned potential's vibrations, and are unsure by about 10 kJ/mol. ", "forms": [{"form": "[In(C₂H₃O₂)₂(H₂O)₄]⁺", "spin": "singlet", "shape": "octahedral", "donors": {"carboxyl O of C₂H₃O₂": 2, "H₂O": 4}, "free_energy_kJ_per_mol": 0}, {"form": "[In(C₂H₃O₂)₂(H₂O)₃]⁺", "spin": "singlet", "shape": "pentagonal bipyramidal", "donors": {"carboxyl O of C₂H₃O₂": 4, "H₂O": 3}, "free_energy_kJ_per_mol": 3}, {"form": "[In(C₂H₃O₂)₂(H₂O)₅]⁺", "spin": "singlet", "shape": "pentagonal bipyramidal", "donors": {"carboxyl O of C₂H₃O₂": 2, "H₂O": 5}, "free_energy_kJ_per_mol": 30}]}, "its_clusters_with_outer_waters": [{"hydrogen_bonds_given_to_the_outer_waters": 6, "hydrogen_bonds_taken_from_them": 4, "ωB97M-V_charge_on_them_e": 0.35, "B3LYP-D4_bonds_to_the_centre_Å": {"carboxyl O of C₂H₃O₂": [2.167, 2.184], "H₂O": [2.189, 2.191, 2.211, 2.225]}, "ωB97M-V_chemical_potential_less_that_with_no_outer_waters_kJ_per_mol": -32.6}], "the_first_cluster's_B3LYP-D4_atoms_Å": "In 0.000 0.000 0.000; O -1.227 1.736 -0.419; C -0.962 2.766 -1.134; C -1.947 3.904 -1.044; O 0.061 2.870 -1.857; H -1.828 4.381 -0.058; H -1.768 4.649 -1.829; H -2.977 3.523 -1.103; O -1.336 -1.228 -1.215; C -1.631 -2.467 -1.016; C -2.799 -3.009 -1.797; O -0.986 -3.198 -0.230; H -3.020 -4.044 -1.512; H -3.681 -2.371 -1.634; H -2.559 -2.964 -2.871; O 1.256 0.543 -1.737; O 1.208 -1.810 0.234; O -1.375 -0.250 1.687; O 1.449 1.034 1.334; H 2.198 0.626 -1.428; H 0.934 1.476 -1.921; H 0.541 -2.545 0.204; H 1.859 -1.970 0.972; H -1.490 0.643 2.136; H -1.050 -0.873 2.394; H 1.596 0.578 2.208; H 1.191 1.982 1.535; O 0.705 3.539 1.782; H 1.014 4.054 0.990; H 1.131 3.954 2.547; O -0.105 -4.596 3.347; H -0.249 -3.627 3.422; H -0.660 -4.892 2.586; O -0.434 -1.828 3.645; H -0.954 -1.675 4.449; H 0.418 -1.354 3.792; O 1.545 4.804 -0.482; H 1.136 4.193 -1.132; H 2.501 4.705 -0.607; O -0.296 1.326 5.157; H 0.400 0.753 4.796; H 0.181 2.012 5.649; O -1.554 2.132 2.839; H -1.134 1.930 3.709; H -0.891 2.683 2.375; O 3.022 -2.318 2.120; H 3.927 -2.241 1.783; H 2.910 -3.262 2.430; O 1.915 -0.382 3.579; H 2.498 -0.023 4.264; H 2.435 -1.102 3.129; O 2.537 -4.824 2.884; H 1.558 -4.791 3.070; H 2.949 -5.086 3.722; O 3.609 0.728 -0.423; H 4.151 1.520 -0.561; H 3.034 0.936 0.345; O -1.595 -5.437 1.161; H -1.480 -4.654 0.569; H -2.546 -5.478 1.345; O -2.496 0.311 -3.214; H -2.111 -0.244 -2.499; H -2.807 1.106 -2.756"}], "run_times": ["a search by a learned potential (OrbMol-v2, with a cheap continuum), with single points by B3LYP-D4 in C-PCM water in PySCF, 3 runs (3 to 26 atoms): 18 to 540 s each on 8 vCPUs (AMD EPYC, Intel Xeon).", "relaxation of the likeliest forms by B3LYP-D4 in C-PCM water, in PySCF, 5 runs (23 to 27 atoms): 104 to 1,356 s each on 8 vCPUs (AMD EPYC).", "a search by a learned potential (OrbMol-v2, with a cheap continuum), with single points and forces by B3LYP-D4 in C-PCM water in PySCF, 2 runs (26 atoms): 597 to 627 s each on 8 vCPUs (AMD EPYC).", "relaxation of the likeliest forms by B3LYP-D4 in C-PCM water, in PySCF, 2 runs (3 to 7 atoms): 17 to 29 s each on 4 vCPUs (AMD EPYC).", "vibrations by B3LYP-D4 in C-PCM water, in PySCF, 2 runs (3 to 7 atoms): 5 to 31 s each on 4 vCPUs (AMD EPYC).", "def2-TZVPD single points in PySCF, in four functionals in SMD water, and in ωB97M-V also in C-PCM and a vacuum, 13 runs (3 to 26 atoms): 11 to 1,097 s each on 4 vCPUs (AMD EPYC, Intel Xeon).", "vibrations by B3LYP-D4 in C-PCM water, in PySCF, 6 runs (20 to 30 atoms): 377 to 1,260 s each on 16 vCPUs (AMD EPYC).", "a search of outer waters by a learned potential (OrbMol-v2, with a cheap continuum), 9 runs (43 to 66 atoms): 577 to 2,157 s each on 32 vCPUs (AMD EPYC, Intel Xeon).", "relaxation with outer waters by B3LYP-D4 in C-PCM water, in PySCF, 6 runs (43 to 60 atoms): 378 to 1,341 s each on 16 vCPUs (AMD EPYC, Intel Xeon).", "def2-TZVPD single points in PySCF, in three functionals in SMD water, 6 runs (59 to 66 atoms): 885 to 1,443 s each on 32 vCPUs (AMD EPYC, Intel Xeon).", "vibrations with outer waters by B3LYP-D4 in C-PCM water, in PySCF, 9 runs (43 to 63 atoms): 1,061 to 3,093 s each on 32 vCPUs (AMD EPYC, Intel Xeon).", "def2-TZVPD single points in PySCF, in three functionals in SMD water, 3 runs (43 atoms): 897 to 1,159 s each on 8 vCPUs (AMD EPYC).", "a search by a learned potential (OrbMol-v2, with a cheap continuum), with single points by B3LYP-D4 in C-PCM water in PySCF (30 atoms): 384 s on 16 vCPUs (AMD EPYC).", "a search by a learned potential (OrbMol-v2, with a cheap continuum), with single points and forces by B3LYP-D4 in C-PCM water in PySCF, 2 runs (30 atoms): 831 to 945 s each on 16 vCPUs (AMD EPYC).", "relaxation of the likeliest forms by B3LYP-D4 in C-PCM water, in PySCF (30 atoms): 366 s on 16 vCPUs (AMD EPYC).", "def2-TZVPD single points in PySCF, in four functionals in SMD water, and in ωB97M-V also in C-PCM and a vacuum, 2 runs (27 to 30 atoms): 572 to 994 s each on 8 vCPUs (AMD EPYC).", "a search for forms with more bound waters by a learned potential (OrbMol-v2, with a cheap continuum), with single points by B3LYP-D4 in C-PCM water in PySCF (30 atoms): 108 s on 8 vCPUs (AMD EPYC).", "relaxation with outer waters by B3LYP-D4 in C-PCM water, in PySCF, 3 runs (63 to 66 atoms): 816 to 1,186 s each on 32 vCPUs (AMD EPYC)."]}